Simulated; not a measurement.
{"film": "amorphous In–Ga–Zn oxide (In:Ga:Zn = 1:4:1)", "defect": "two H in an oxygen vacancy", "method": "Plane-wave PAW DFT in VASP 6.6.1, with the potentials In_d, Ga_d_GW, Zn, O and H, at 450 eV, in a periodic amorphous cell of about 72 metal atoms, made self-consistent at the one k-point (¼, ¼, ¼). Each run begins with a rough one in PBEsol, which in a charged cell gives a BRMIX warning, as it starts from neutral atoms. Every run is a single point at a structure that r²SCAN relaxed in our DFT code, in a cell that a learned potential had quenched. A defect's structure is a minimum from a search about one site. It needn't be the lowest there, nor its charge the stable one. The cell has one defect for about 100 O, and a uniform background cancels any charge. Its O are matched to the perfect film's by the least movement, which also names any vacant site, and a distance from the defect is from the nearest of that site and its H. r²SCAN and LAK are meta-GGAs, and HSE06 is a screened hybrid. A quadrupole coupling, as NMR sees it, is C_Q = eQV_zz/h, where V_zz is the largest principal value in size of the electric field gradient at the nucleus, with the atoms at rest and no spin. η is that tensor's asymmetry, from 0 to 1, and near 1 the sign of C_Q means little. Q is 2.85783 for ²H, −25.58 for ¹⁷O, 772 for ¹¹⁵In, 107 for ⁷¹Ga and 122 for ⁶⁷Zn, in mb (Pyykkö, Mol. Phys. 116, 1328, 2018), the last good to 8%. The cores are frozen, so their polarisation is left out. The atoms described are any H, any hydroxyl's O, the nearest metal to any H on metal and, where electrons are trapped, the nearby metal or pair of metals whose spheres gain most s electrons in r²SCAN. Beside an H, those must also match the metals that hold the electrons in our DFT code. If that leaves no O or no metal, the most changed one is added, which is that within 4 Å whose 1s level the defect moves most, up or down. In, Ga and Zn count as bonded to O within 2.65, 2.35 and 2.5 Å, and to H within 2.45, 2.2 and 2.25, and H to O within 1.3.", "film's_making": "The film is modelled by 8 cubic, periodic and stoichiometric cells of 174 atoms, with no surface and no hydrogen of their own. A learned potential cooled each from a melt, at 10 K/ps from 1,900 to 700 K, at no pressure. r²SCAN relaxed the cells to zero pressure, though a cube keeps a shear stress of about 1 GPa, and aged them: it put a vacancy (neutral, and +2) or a proton at each O, or a hydride beside each metal atom, relaxed, undid that and relaxed again, and kept any form that was over 0.04 eV lower with no O–O or metal–metal bond. A wider search can still find lower ones. A sputtered or ALD film isn't made so, and its structure may differ.", "known_errors": "Against PySCF's r²SCAN with all electrons in 11 small molecules, the gradients at In, Ga and Zn were on average 10 to 12% too small with the usual potentials, and 2 to 4% with semicore ones, which free the next s and p shells. With either they were about 4% too small at O, and 3% too large at H. In four cells of amorphous InGaZnO₄, semicore potentials raised In's by 10%, Ga's by 9% and Zn's by 4%. No value here is corrected for that. In five defects' cells with the usual potentials, a cutoff of 600 eV or four k-points moved an element's in r²SCAN by under 1% on average. No larger cell was tried, and no second code has repeated a film.", "lab_check": "Against seven measured couplings of Zn, Ga and O in crystalline oxides and hydroxides, r²SCAN's median miss was 20%, which misses our bar of 15%, LAK's 20% and HSE06's 18%. r²SCAN's were 20 to 26% too small at three Ga, 43% at the one Zn, and up to 17% too large at three O. With semicore potentials, which we tried afterwards, its median miss was 18%. We found none at In or H, or in a film.", "series": "Quadrupole couplings: pairs of H in oxygen vacancies in amorphous In–Ga–Zn oxide (In:Ga:Zn = 1:4:1)", "cell": {"name": "cell 5, site 133", "atoms_with_no_defect": "In12 Ga48 Zn12 O102", "side_Å": 12.86, "film's_density_g/cm³": 5.53}, "charge": "+2", "hydrogen_is": "one H on metal and a hydroxyl", "metals_about_the_vacant_site_in_the_perfect_film": "Ga3Zn", "atoms_within_4_Å_of_the_defect_or_described_below,_by_their_numbers_in_this_cell,_xyz_in_Å": "the vacant site: -0.25 -0.13 -0.19; H 173: 0.00 0.00 0.00; H 174: 0.44 -2.66 1.07; O 92: -0.12 -3.22 0.48; O 84: 1.15 -1.45 1.90; Ga 59: 1.19 0.38 -1.05; Ga 55: -0.33 -0.27 1.77; O 159: -2.18 -0.60 1.08; Ga 29: -2.48 0.72 -0.21; O 122: -1.96 0.39 -1.96; Zn 66: 0.43 -2.35 3.62; Ga 35: -1.47 -4.42 0.91; Zn 70: 0.48 -4.01 -1.19; Zn 60: -1.08 -1.17 -2.49; Ga 51: 2.83 -1.42 1.01; O 163: 0.05 1.48 2.26; O 124: -1.50 2.30 0.04; O 171: 0.88 -0.50 -2.67; O 169: 2.54 -0.83 -0.73; O 81: 1.47 2.17 -1.01; O 75: 1.89 -4.22 3.07; O 160: 3.45 -3.13 0.72; O 111: -0.87 -0.89 3.45; Ga 58: 2.93 -4.66 1.60; O 98: -2.51 -3.57 2.31; O 102: -0.71 -5.83 1.99; Ga 46: -0.62 3.10 1.49; O 107: 2.16 -3.56 -1.87; O 116: -0.57 -5.62 -0.63; O 90: 1.94 -5.99 0.80; O 152: -0.35 -3.89 4.46; O 104: -2.79 -3.84 -0.30; O 165: -0.80 -3.10 -2.48; Zn 65: 0.37 -5.47 3.65; Ga 22: -3.30 -1.91 1.92; Ga 20: 2.21 -1.88 -2.73", "nuclei": [{"nucleus": "²H of atom 173", "is": "an H on metal", "neighbours_(and_how_many_O_each_metal_has)": "Ga at 1.63 Å (3 O), Ga at 1.82 Å (4 O); nearest O at 2.50 and 2.65 Å", "C_Q_MHz": {"r²SCAN": 0.083, "LAK": 0.086, "HSE06": 0.086}, "η": {"r²SCAN": 0.2, "LAK": 0.21, "HSE06": 0.2}}, {"nucleus": "²H of atom 174", "is": "a hydroxyl's H", "neighbours_(and_how_many_O_each_metal_has)": "nearest O at 0.989 and 1.63 Å; its O has Ga at 1.85 Å (5 O), Zn at 1.94 Å (4 O)", "C_Q_MHz": {"r²SCAN": 0.211, "LAK": 0.209, "HSE06": 0.211}, "η": {"r²SCAN": 0.09, "LAK": 0.09, "HSE06": 0.09}}, {"nucleus": "¹⁷O of atom 92", "is": "a hydroxyl's O", "neighbours_(and_how_many_O_each_metal_has)": "Ga at 1.85 Å (5 O), Zn at 1.94 Å (4 O); H at 0.989 Å", "from_the_defect_Å": 0.99, "in_the_perfect_film": "Ga at 1.82 Å (5 O), Zn at 1.92 Å (4 O), Zn at 2.03 Å (5 O)", "moved_from_there_Å": 0.45, "in_the_perfect_film_in_r²SCAN": {"C_Q_MHz": 4.66, "η": 0.47}, "C_Q_MHz": {"r²SCAN": 5.92, "LAK": 5.72, "HSE06": 6.08}, "η": {"r²SCAN": 0.9, "LAK": 0.98, "HSE06": 0.91}}, {"nucleus": "⁷¹Ga of atom 59", "is": "the nearest metal to an H on metal", "neighbours": "O at 1.81, 1.85 and 1.87 Å; H at 1.63 Å; nearest metal Ga at 3.00 Å", "from_the_defect_Å": 1.63, "in_the_perfect_film": "O at 1.80, 1.85, 1.86 and 1.89 Å; nearest metal Zn at 2.82 Å", "moved_from_there_Å": 0.13, "in_the_perfect_film_in_r²SCAN": {"C_Q_MHz": 19.5, "η": 0.93}, "C_Q_MHz": {"r²SCAN": -18.5, "LAK": -18.5, "HSE06": -19.5}, "η": {"r²SCAN": 0.49, "LAK": 0.47, "HSE06": 0.43}}], "other_atoms_within_4_Å": {"columns": "the atom (and its neighbours), its distance from the defect in Å, C_Q in MHz in the perfect film in r²SCAN, the same here in r²SCAN, LAK and HSE06, and η here in r²SCAN", "rows": ["O 84 (Ga2Zn) 1.63 4.79 4.30 4.01 4.48 0.79", "Ga 55 (4 O and 1 H, was 5 O) 1.82 -16.3 8.2 8.4 8.4 0.34", "O 159 (Ga3) 2.36 -6.03 6.32 5.87 6.57 0.51", "Ga 29 (4 O, was 5 O) 2.39 -13.1 11.0 11.3 11.4 0.24", "O 122 (Ga2Zn) 2.52 4.96 6.20 5.88 6.33 0.53", "Zn 66 (5 O) 2.56 17.6 19.9 20.2 -20.5 0.99", "Ga 35 (5 O) 2.59 -13.7 -13.6 -13.9 -14.2 0.92", "Zn 70 (4 O) 2.63 -29.7 -22.8 -22.9 -24.0 0.38", "Zn 60 (5 O) 2.66 -27.0 -28.7 -28.9 -30.0 0.67", "Ga 51 (4 O) 2.69 10.9 9.0 8.9 9.2 0.54", "O 163 (InGa2) 2.70 5.53 5.31 4.87 5.56 0.25", "O 124 (InGa2) 2.74 3.24 3.82 3.54 4.00 0.82", "O 171 (InGa2Zn) 2.75 -1.73 -2.63 -2.55 -2.69 0.50", "O 169 (InGa3) 2.77 3.85 3.72 3.54 3.86 0.69", "O 81 (InGaZn) 2.81 5.26 5.18 4.79 5.38 0.61", "O 75 (Ga2Zn2) 2.92 -2.72 3.05 2.85 3.21 0.82", "O 160 (Ga2Zn) 3.07 5.83 5.87 5.48 6.05 0.45", "O 111 (Ga2Zn) 3.23 -4.72 3.79 3.53 3.97 0.93", "Ga 58 (4 O) 3.24 11.1 9.0 9.0 9.4 0.76", "O 98 (Ga3) 3.32 5.84 5.96 5.69 6.13 0.36", "O 102 (Ga3Zn) 3.49 -2.81 -3.34 -3.25 -3.43 0.14", "Ga 46 (5 O) 3.49 15.5 16.0 16.0 16.6 0.79", "O 107 (Ga2Zn) 3.53 6.78 6.30 6.01 6.42 0.34", "O 116 (Ga3Zn) 3.56 -3.15 -2.57 -2.41 -2.70 0.83", "O 90 (Ga3) 3.66 4.79 4.77 4.45 4.98 0.76", "O 152 (GaZn2) 3.69 5.24 5.41 5.04 5.56 0.57", "O 104 (Ga3) 3.69 5.06 5.36 5.05 5.53 0.52", "O 165 (Ga2Zn2) 3.79 -2.01 -2.25 -2.22 -2.29 0.77", "Zn 65 (5 O) 3.81 -14.6 -10.9 -11.1 -11.5 0.90", "Ga 22 (4 O) 3.90 13.1 7.6 7.5 7.9 0.61", "Ga 20 (5 O) 3.95 13.2 17.2 17.4 17.6 0.54"]}, "run_times": ["r²SCAN ground state, with core levels and field gradients, in VASP, 2 runs (174 to 175 atoms): 490 to 850 s each on 16 vCPUs (AMD EPYC, Intel Xeon).", "LAK ground state, with core levels and field gradients, in VASP (175 atoms): 585 s on 16 vCPUs (AMD EPYC).", "HSE06 ground state, with core levels and field gradients, in VASP (175 atoms): 3,129 s on 16 vCPUs (Intel Xeon)."]}